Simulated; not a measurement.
{"property": "XPS core-level shifts at a defect", "host": "wurtzite GaN", "formula": "GaN", "space_group": "P6_3mc", "defect": "Al on a site of Ga next to F on a site of N", "symbol": "Al_Ga–F_N(0)", "charge": 0, "series": ["Core-level shifts of Al in wurtzite GaN", "Core-level shifts of F in wurtzite GaN", "Core-level shifts of the host's atoms around a guest on a site of Ga next to F on a site of N in wurtzite GaN"], "method": "Every value is calculated by DFT, and not measured, in the plane-wave PAW program VASP 6.6.1. The cell has 156 sites, on a lattice from r²SCAN in our DFT code, with one mean-value k-point, a cutoff of 410 eV, a finer grid for the density than usual and the PAW files Al_GW, F, Ga_d_GW and N. The start is the lowest state of this charge in an earlier search of many sites, shapes and spins, in r²SCAN and HSE06. Its relaxation is in the meta-GGA r²SCAN, as a closed shell. That state's bonds, charges and core levels are used to choose at most three atoms, within 5.5 Å of the defect. On that structure, r²SCAN, the screened hybrid HSE06 and the GGA PBEsol give each one's binding energy as the difference of two total energies (ΔSCF), without and with a whole core hole. Its electron leaves the cell, the valence electrons relax, and the atoms and the other core electrons are held. The hole has no spin, and there is no spin–orbit coupling. Such an energy holds a constant of the PAW file, so only its shift is given, from a reference in the same supercell. Our own code aligns each cell with the perfect one by its far atoms' core levels, and takes out the potential of a charged defect's images, as Kumagai and Oba's point charges (Phys. Rev. B 89, 195205) in the crystal's calculated static permittivity. Bader charges are from critic2, with the smooth valence density summed in the whole density's basins, so they can differ from all-electron ones. The warm-ups start from neutral atoms' density, which in a charged cell draws a harmless warning from VASP's mixer (BRMIX).", "definitions": "A positive shift is to a higher binding energy. It's that between two peaks of one sample, with one Fermi level, in the limit of few defects. A defect that moves the Fermi level also moves all the peaks together, which isn't counted. A charged defect's own potential is counted, with no screening by free carriers or by a nearby defect of the other sign. The initial-state part is from the Kohn–Sham core level in the ground state, and the screening part is the rest, which is negative where the electrons screen the hole better than at the reference. The final state is the one that an SCF with a closed shell reached, and there are no satellites, widths or intensities. Few atoms lie beside a dilute defect, so a shift doesn't show that its peak could be seen. A small v is a vacancy.", "lab_check": "This method missed its lab check, whose mark was a mean miss of 25%. On 36 shifts of a host's atom with one or two known bonds changed, r²SCAN's mean miss was 0.63 eV, or 56% of the measured shifts' mean size (59% in HSE06 and 52% in PBEsol). Of the 34 that were measured at 0.3 eV or more, it gave 33 the right sign and 1 almost no shift, but it gave the smaller shift of Si–H in silicon the wrong sign. All are lines of O, C, Si, Ge or As, so no metal's line was checked, and none was measured at a lone defect in a bulk crystal. They are of the same bond at a surface, at an interface or in a film, where its strain, screening and charge differ. Our shift was too large in 13 of the 14 where our defect was charged (mostly O–H), and too small in 15 of the 22 where it was neutral. On 6 shifts between two forms of a guest, mostly in heavily doped or implanted samples, r²SCAN's mean miss was 2.55 eV (89%), with every sign right. Most of that miss is from two shifts in SiO₂ between forms of opposite charge, which it made about 2.5 times too large.", "known_error": "In our tests in r²SCAN, a cell about twice as large moved 35 shifts at 16 charged defects by a mean 0.02 eV (1.5% of their mean size) and at most 0.08, and 12 shifts at 6 neutral ones by a mean 0.04 eV (6%) and at most 0.15, at a deep defect in silicon. A cutoff of 600 eV with harder PAW files for the light elements moved 20 shifts by a mean 0.01 eV (0.7%). Like atoms' core levels in the perfect cells differ by up to 0.04 eV, and mostly by under 0.01, so a shift of under 0.1 eV means little. Searching 61 defects again, with three times the random moves, found a lower state at 7 of their 183 stable charges (4%).", "notes": ["In our tests on a few gas molecules, the frozen core of this PAW file for Al put two Al 2p shifts a mean 0.15 eV (12%) off all-electron ΔSCF's in PySCF."], "lines": [{"line": "Al 2p", "atom": "Al1", "which": "the defect's own Al", "neighbours_in_r²SCAN": "1 F at 1.75 Å and 3 N at 1.85 to 1.86 Å", "Bader_charge_in_r²SCAN_e": 2.43, "against": "the line of Al_Ga(0) in the same crystal", "shift_eV": {"r²SCAN": 0.58, "HSE06": 0.59, "PBEsol": 0.53}, "agreement_between_methods": "The three methods agree on the sign. They span 0.06 eV, or 11% of their mean size.", "parts_in_r²SCAN_eV": {"initial_state": 0.47, "screening": 0.11}, "alignment_and_images_included_in_r²SCAN_eV": 0.01, "reference_sites_in_r²SCAN": [{"neighbours": "4 N at 1.89 to 1.90 Å", "Bader_charge_e": 2.41}], "shift_in_r²SCAN_in_a_cell_of_312_sites_eV": 0.58}, {"line": "F 1s", "atom": "F2", "which": "the defect's own F", "neighbours_in_r²SCAN": "1 Al at 1.75 Å and 1 Ga at 2.00 Å", "Bader_charge_in_r²SCAN_e": -0.92, "against": "the line of F_N(+2) in the same crystal", "shift_eV": {"r²SCAN": -1.32, "HSE06": -1.41, "PBEsol": -1.22}, "agreement_between_methods": "The three methods agree on the sign. They span 0.19 eV, or 14% of their mean size.", "parts_in_r²SCAN_eV": {"initial_state": -1.88, "screening": 0.56}, "alignment_and_images_included_in_r²SCAN_eV": -0.65, "reference_sites_in_r²SCAN": [{"neighbours": "4 Ga at 2.19 to 2.28 Å", "Bader_charge_e": -0.83}], "shift_in_r²SCAN_in_a_cell_of_312_sites_eV": -1.33}, {"line": "N 1s", "atom": "N4", "which": "the N whose bonds the defect changes most, or one of several such, which is on or near a site of its own, 1.9 Å from the nearest part of the defect", "neighbours_in_r²SCAN": "1 Al at 1.85 Å and 3 Ga at 1.95 to 1.97 Å", "Bader_charge_in_r²SCAN_e": -1.83, "against": "the line of N in the perfect crystal", "shift_eV": {"r²SCAN": 0.07, "HSE06": 0.07, "PBEsol": 0.03}, "agreement_between_methods": "The three methods agree that it's within 0.1 eV of zero. They span 0.04 eV.", "parts_in_r²SCAN_eV": {"initial_state": -0.06, "screening": 0.13}, "alignment_and_images_included_in_r²SCAN_eV": 0.0, "reference_sites_in_r²SCAN": [{"neighbours": "4 Ga at 1.95 Å", "Bader_charge_e": -1.61}], "shift_in_r²SCAN_in_a_cell_of_312_sites_eV": 0.07}], "structure_in_r²SCAN": {"shape": "One Al lies 0.37 Å from a 4-fold site of Ga, with 1 F at 1.75 Å and 3 N at 1.85 to 1.86 Å. One F lies 0.94 Å from a 4-fold site of N, with 1 Al at 1.75 Å, 2 Ga at 2.00 to 2.37 Å and 1 N at 2.47 Å. Those two atoms are 1.75 Å apart.", "largest_force_eV_per_Å": 0.02, "triplet_above_the_closed_shell_at_this_structure_and_k_point_eV": 2.08, "nearest_and_most_shifted_atoms": {"columns": "atom, x, y and z (Å from the defect's middle), Bader charge (e), and initial-state shift (eV; Al 2p, F 1s, Ga 2p and N 1s) from its own site in the perfect crystal, or for one of the defect's own atoms from its reference", "rows": ["Al1 0.153 -0.248 -0.826 +2.43 +0.47", "F2 -0.153 0.248 0.827 -0.92 -1.88", "N3 1.777 0.584 -1.146 -1.82 -0.18", "N4 0.215 -2.079 -1.113 -1.83 -0.06", "N5 -1.432 0.631 -1.251 -1.80 -0.36", "Ga6 -1.551 0.722 2.182 +1.62 +0.71", "Ga7 1.762 0.386 2.214 +1.23 +0.05", "N8 -1.424 2.492 1.479 -1.60 +0.08", "Ga9 0.377 -1.981 2.215 +1.04 -0.16", "Ga10 -1.399 2.439 -0.493 +1.62 +0.09", "N11 0.208 -0.307 -3.699 -1.64 +0.09", "N12 1.782 2.314 1.526 -1.59 +0.05", "N13 -2.985 -0.298 1.464 -1.61 +0.23", "Ga14 1.829 0.620 -3.102 +1.61 +0.07", "Ga15 -1.430 0.634 -3.168 +1.61 -0.06", "Ga16 0.208 -2.166 -3.086 +1.61 +0.13", "N17 -1.371 0.606 4.084 -1.60 +0.34", "N18 1.830 0.614 4.166 -1.61 -0.18", "N19 1.843 -3.100 1.491 -1.61 -0.22", "N20 0.223 -2.182 4.178 -1.61 -0.28"]}, "references": {"Al_Ga(0)": "One Al lies on a 4-fold site of Ga, with 4 N at 1.89 to 1.90 Å.", "F_N(+2)": "One F lies on a 4-fold site of N, with 4 Ga at 2.19 to 2.28 Å."}, "primitive_cell_Å": ["3.1839 0.0000 0.0000", "-1.5920 2.7574 0.0000", "0.0000 0.0000 5.1846"], "supercell_matrix": [[3, -1, 1], [-2, -3, 2], [1, -2, -2]], "nearest_image_Å": 12.6}, "run_times": ["r²SCAN relaxation in VASP, with core levels and a triplet's single point, 3 runs (156 atoms): 1,129 to 1,537 s each on 16 vCPUs (AMD EPYC, Intel Xeon).", "r²SCAN relaxation of the perfect cell in VASP, with core levels (156 atoms): 701 s on 16 vCPUs (AMD EPYC).", "r²SCAN single point in VASP, and its Bader charges in critic2, 4 runs (156 atoms): 556 to 791 s each on 16 vCPUs (AMD EPYC).", "r²SCAN single points without a core hole and with each, in VASP, from a semilocal warm-up, 4 runs (156 atoms): 733 to 1,975 s each on 16 vCPUs (AMD EPYC).", "HSE06 single point without a core hole, in VASP, from a semilocal warm-up, 4 runs (156 atoms): 2,402 to 3,570 s each on 16 vCPUs (AMD EPYC).", "HSE06 single point with a core hole, in VASP, from a semilocal warm-up, 6 runs (156 atoms): 1,786 to 4,205 s each on 16 vCPUs (AMD EPYC, Intel Xeon).", "PBEsol single points without a core hole and with each, in VASP, from a semilocal warm-up, 4 runs (156 atoms): 486 to 794 s each on 16 vCPUs (AMD EPYC).", "PBEsol single point without a core hole, in VASP, from a semilocal warm-up (156 atoms): 181 s on 16 vCPUs (Intel Xeon).", "r²SCAN relaxation in VASP, with core levels and a triplet's single point, 3 runs (312 atoms): 2,258 to 5,314 s each on 32 vCPUs (AMD EPYC, Intel Xeon).", "r²SCAN relaxation of the perfect cell in VASP, with core levels (312 atoms): 1,690 s on 32 vCPUs (AMD EPYC).", "r²SCAN single points without a core hole and with each, in VASP, from a semilocal warm-up, 4 runs (312 atoms): 1,791 to 8,386 s each on 32 vCPUs (AMD EPYC, Intel Xeon)."]}